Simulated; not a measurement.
{"formula": "Sr3Fe3NbSi2O14", "space_group": "P321", "property": "pair of antisites", "of": {"defect": "Fe and Nb on each other's sites", "charge": 0}, "method": {"name": "r²SCAN+U (U = 2.5 eV on Fe) supercell, relaxed in a fixed cell", "program": "dft", "known_error": "It wasn't checked against measurement; in our tests larger cells changed it by up to 0.52 eV, and may change it by more where the two atoms aren't neighbours or leave their sites."}, "notes": ["Only the neutral defect was calculated, though in a crystal with a gap a charged one may cost less.", "The remaining notes are on the crystal's structure and ground state.", "In our tests on oxides, the gap in r²SCAN with a U missed measured ones by 0.5 eV on average, and was about as often too wide as too narrow.", "r²SCAN+U can choose the wrong magnetic order, or give one to a crystal that really has none."], "caution": "Some of these results are doubtful; see the notes after them.", "values": {"energy_to_exchange_two_nearby_atoms_eV": 0.58}, "structure": {"cell": {"a": 8.321, "c": 5.141}, "sites": [["Sr", "3e", 0.4302, 0, 0], ["Fe", "3f", 0.7519, 0, 0.5], ["Nb", "1a", 0, 0, 0], ["Si", "2d", "1/3", "2/3", 0.4605], ["O", "2d", "1/3", "2/3", 0.7718], ["O", "6g", 0.0842, 0.2188, 0.7689], ["O", "6g", 0.1669, 0.6923, 0.3289]], "relaxed_in": "r²SCAN+U (U = 2.5 eV on Fe)", "starting_structure": "a calculated one from the Materials Cloud three-dimensional crystals database, as copied in the data set Massive Atomic Diversity"}, "ground_state": {"method": "r²SCAN+U", "program": "dft", "energy_above_hull_meV_per_atom": 13, "magnetic_order": "ferrimagnetic", "kind_of_order_is_decided_in_this_method": false}, "notes_on_the_results": {"notes": ["Two nearby atoms of unlike elements, from among Fe, Nb, Si and Sr, were exchanged in a ferrimagnetic supercell of 138 atoms that repeats every 10.3 Å, and all atoms were relaxed in the fixed cell.", "The cheapest pair is Fe–Nb (3.29 Å), whose exchange takes 0.58 eV.", "The mean distance to the atoms that were nearest to each site goes from 1.89 to 1.93 Å with Nb on Fe's site (4 O, which end at 1.84 to 1.99 Å) and from 1.99 to 2.03 Å with Fe on Nb's site (6 O, which end at 1.92 to 2.10 Å). The distances that shorten by 0.4 Å or more, to under 3.6 Å, are 1 Nb–O from 2.78 to 2.10 Å, 1 Nb–O from 2.78 to 2.21 Å, 2 Fe–O from 2.79 to 2.15 Å, 1 Fe–O from 2.83 to 2.25 Å, 1 Fe–O from 3.96 to 3.51 Å and 1 O–O from 4.17 to 3.33 Å. One O atom moves by 0.6 Å.", "The exchanged atoms' moments: Fe −3.9 μB, against −3.8 on its own site. Each is counted in a sphere whose size follows the atom's shortest bond, so part of a change can come from that. The crystal's gap in r²SCAN+U is 2.98 eV, and the swap leaves 2.0 electrons in it, about 0.5 eV above the valence band. Further filled levels lie up to about 0.2 eV above the valence band.", "With a U, electrons can settle in several states. Those beside the swap weren't fully searched, and no start moved an electron between atoms, so a lower state may have been missed.", "A learned potential (PET-OMat) finds the crystal itself ready to distort, which may be its own error, so DFT started from the undistorted crystal. Other minima weren't looked for, and one may be lower. Also relaxed: Fe–Nb (3.30 Å), 0.03 eV higher; another Fe–Nb (3.29 Å), 0.03 eV higher; Fe–Si (3.20 Å), 0.20 eV higher; Fe–Si (3.19 Å), 0.26 eV higher; Nb–Si (5.55 Å), 1.24 eV higher; Nb–Si (5.54 Å), 1.27 eV higher; Nb–Si (5.35 Å), 1.30 eV higher; Fe–Sr (3.71 Å), 2.07 eV higher; another Fe–Sr (3.71 Å), 2.08 eV higher; Fe–Sr (4.04 Å), 2.44 eV higher; Fe–Sr (4.03 Å), 2.57 eV higher; another Fe–Sr (4.04 Å), 2.60 eV higher; and 6 more.", "The remaining notes are on the crystal's structure and ground state.", "The magnetic order is undecided, since most of the net moment is that of Fe spins, alone or in chains or layers, on which the other spins' couplings largely cancel, and no order was obtained that differs only in that these alternate.", "A non-collinear magnetic order, of which none was calculated, is likely to be lower.", "In its magnetic order, a distortion shifts atoms by up to 0.02 Å, which is averaged out in the structure that is given."]}, "run_times": {"this_property": ["The learned potential PET-OMat, relaxations of a supercell with an antisite pair (138 atoms, 19 defect positions): 6.5 min on 16 vCPUs (AMD EPYC).", "r²SCAN+U relaxation in a fixed cell, 24 runs (138 atoms, 6 k-points, spin-polarised): from 3.2 min (9 steps) to 24 min (30 steps) on 16 vCPUs, summing to 4.8 h.", "r²SCAN+U single point, 30 runs (spin-polarised): from 33 s (23 atoms, 72 k-points) to 7.8 min (138 atoms, 12 k-points) on 16 vCPUs, summing to 1.8 h.", "r²SCAN+U single point (23 atoms, 36 k-points, spin-polarised): 46 s on 4 vCPUs (Intel Xeon).", "Together these used 108 vCPU-hours.", "Its runs, timed or not, include those on the perfect crystal."]}}